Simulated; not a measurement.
{"formula": "Rb3KCu2P2", "space_group": "Pm", "property": "spin–orbit splittings at the band edges", "method": {"name": "r²SCAN with spin–orbit coupling", "program": "dft", "known_error": "In our tests on 11 semiconductors with no atom heavier than tellurium, r²SCAN's split-off energies were typically 5% under the measured ones (in Carrier and Wei, arXiv:cond-mat/0403409), while its gaps are usually too narrow, and its spin splittings have had only one test against measurement (Sakano et al., arXiv:1205.3005)."}, "notes": ["The bands, and so the gap, were made self-consistent with spin–orbit coupling, with no atom moved.", "The remaining notes are on the crystal's structure and ground state.", "The gap in r²SCAN+rVV10 is typically 20 to 30% too narrow, by our tests."], "structure": {"cell": {"a": 6.143, "b": 5.835, "c": 6.492, "beta": 107.74}, "sites": [["Rb", "1a", 0, 0, 0], ["Rb", "1a", 0.3457, 0, 0.6717], ["Rb", "1b", 0.0758, 0.5, 0.3632], ["K", "1b", 0.7339, 0.5, 0.6878], ["Cu", "2c", 0.5391, 0.2488, 0.1859], ["P", "1a", 0.757, 0, 0.4182], ["P", "1b", 0.33, 0.5, 0.95]], "relaxed_in": "r²SCAN+rVV10", "starting_structure": "a calculated one from the Open Quantum Materials Database"}, "values": {"r²SCAN_gap_without_the_coupling_eV": 1.3, "r²SCAN_gap_with_the_coupling_eV": 1.29, "valence_top_at": "Γ", "conduction_bottom_at": "Γ", "valence_spin_splitting_meV": 0, "valence_spin_splitting_coefficient_α_eV_Å": "under 0.05", "conduction_spin_splitting_meV": 0, "conduction_spin_splitting_coefficient_α_eV_Å": "under 0.05"}, "ground_state": {"method": "r²SCAN+rVV10", "program": "dft", "energy_above_hull_meV_per_atom": 3, "magnetic_order": "none"}, "notes_on_the_results": {"notes": ["Without the coupling, neither edge is a threefold level that lies clear of the other bands, so no split-off energy is given.", "Spins at the valence edge: the band's two branches lie within 1 meV of each other. Near Γ they have no splitting that is linear in k, or one with a coefficient under 0.05 eV Å. The fit gives about 0.016, which is too small to be resolved here.", "Spins at the conduction edge: the band's two branches lie within 1 meV of each other. Near Γ they have no splitting that is linear in k, or one with a coefficient under 0.05 eV Å. The fit gives about 0.028, which is too small to be resolved here."]}, "run_times": {"this_property": ["r²SCAN single point, 2 runs (8 atoms): 11 s (40 k-points) and 19 s (180 k-points) on 4 vCPUs.", "r²SCAN single point with band energies, 2 runs (8 atoms, 40 k-points): 14 s (bands at 5 k-points) and 32 s (bands at 111 k-points) on 4 vCPUs (Intel Xeon).", "r²SCAN+SOC single point with band energies (8 atoms, 40 k-points, with a search for the band edges over many further k-points): 26 s on 16 vCPUs (Intel Xeon).", "Together these used 12 vCPU-minutes."]}}